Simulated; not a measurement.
{"formula": "Pd5Au2Zn", "space_group": "I4/mmm", "property": "orbital make-up of the electronic states", "method": {"name": "r²SCAN, with Löwdin's projections of the states", "program": "our DFT code", "known_error": "In our tests on 61 crystals, our DFT code and VASP agreed within 0.05 eV on a centre and 1 point on a share nine times in ten, but another choice of orbitals often changes a share by 10 to 60% of itself, and typically moves a centre by 0.1 eV, or by 0.3 for an early metal's d and 0.7 for a metal's p."}, "notes": ["Our DFT code projects the states on free atoms' orbitals, made orthogonal by Löwdin's method, and our own script averages over energy, so counts and shares are approximate.", "A shell's centre is the mean energy of the middle 80% of its filled states, over all its element's atoms, and its marks are the means around their 10% and 90% points. Its count includes its share of the bonds, so a formally empty shell has one too.", "In our tests against measurement (in arXiv:1505.05245 and arXiv:2007.11150), r²SCAN put the d states of Zn and Cd 1.6 to 3.2 eV too high.", "Energies are from the Fermi level, and states are counted down to −12 eV, or −17 for Zn 3d. A shell may have gaps between its marks, so its centre is a mean and needn't be a level. Weight in a distant band can pull a mark far out, and the centre too.", "Densities of states are of both spins, and are converged to about 5%, except beside narrow peaks and in dips. Those at the Fermi level are averaged over about 0.1 eV, so beside a steep edge they take in its tail.", "The rest of the states lies in shells that aren't named, such as most elements' outer s, or in no orbital, as between the atoms. Most metals' empty p shells aren't projected on, so their neighbours' counts and shares take in part of that weight.", "These states are calculated without spin–orbit coupling, which would split Au 5d."], "caution": "The crystal's structure or ground state is in some doubt; see the notes after the results.", "structure": {"cell": {"a": 5.579, "c": 7.886}, "sites": [["Pd", "2a", 0, 0, 0], ["Pd", "8f", 0.25, 0.25, 0.25], ["Au", "4c", 0, 0.5, 0], ["Zn", "2b", 0, 0, 0.5]], "relaxed_in": "r²SCAN", "starting_structure": "a calculated one from the Alexandria database"}, "values": {"filled_shells": {"Pd 4d": {"electrons_per_atom": 9.4, "centre_eV": -2.34, "lower_mark_eV": -4.8, "upper_mark_eV": -0.6}, "Au 5d": {"electrons_per_atom": 9.7, "centre_eV": -4.23, "lower_mark_eV": -5.5, "upper_mark_eV": -1.5}, "Zn 3d": {"electrons_per_atom": 10.0, "centre_eV": -7.17, "lower_mark_eV": -7.3, "upper_mark_eV": -6.5}}, "states_at_the_fermi_level_per_eV_per_atom": 0.63, "mean_states_per_eV_per_atom_in_ranges_from_the_fermi_level": {"−1.5 to 0 eV": 1.5, "−0.3 to 0 eV": 0.92, "0 to 0.3 eV": 0.47, "0 to 1.5 eV": 0.31}, "shares_at_the_fermi_level_percent": {"Pd 4d": 79, "Au 5d": 5, "the rest": 16}, "states_at_the_fermi_level_per_eV_per_atom_of_its_element": {"Pd 4d": 0.79, "Au 5d": 0.12, "Zn 3d": 0.004}}, "ground_state": {"method": "r²SCAN", "program": "our DFT code", "energy_above_hull_meV_per_atom": 26, "magnetic_order": "none"}, "notes_on_the_results": {"notes": ["Within 1.5 eV of the Fermi level the density of states, per eV and atom and averaged over about 0.1 eV, is highest (1.95) at −1.30 eV. Within 1.5 eV of the Fermi level it is lowest (0.18) at +1.40 eV.", "The remaining notes are on the crystal's structure and ground state.", "Another structure of this formula, one from Alexandria in space group Pbam, lies 11 meV per atom below the crystal."]}, "run_times": {"this_property": ["Our DFT code, r²SCAN single point with density of states (8 atoms, 9×9×9 k-mesh, 17×17×17 k-mesh for the density of states): 21 s on 16 vCPUs (Intel Xeon)."]}}